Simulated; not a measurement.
{"formula": "RuV3S6", "space_group": "P-1", "property": "magnetic ground state among collinear orders", "method": {"name": "r²SCAN", "program": "dft", "known_error": "On metals of V to Ni other than oxides and halides in our tests, it told rightly whether a magnet has a net moment or is an antiferromagnet in 82 of 96, made strong magnets' net moments 14% too large on average, and gave moments to 13 of 22 that have no magnetic order. Its competing phases and elements may have used any of our builds. Put on one zero, their energies agreed within 0.13 meV per atom in nine of ten, but about one magnetic run in fifty ended in another state."}, "notes": ["The moments are spins alone, and a site's is that within a sphere whose radius is about 0.4 of its atom's shortest bond.", "A label such as V1 counts that element's sites, in the structure's order.", "The polarisation is averaged over about 0.1 eV.", "In our tests r²SCAN made most magnetic metals' net moments too large, a few by over half. A weak moment can be several times too large, and even a large one may not be real.", "Without a U, r²SCAN can turn an insulating sulfide or selenide with moments into a metal, as r²SCAN did GaV₄S₈ in our tests, though most such metals had no gap in HSE06 either."], "caution": "Some of these results are doubtful; see the notes after them.", "structure": {"cell": {"a": 5.803, "b": 5.879, "c": 6.467, "alpha": 90.56, "beta": 116.33, "gamma": 119.56}, "sites": [["Ru", "1a", 0, 0, 0], ["V", "1g", 0, 0.5, 0.5], ["V", "2i", 0.3536, 0.1795, 0.5125], ["S", "2i", 0.16, 0.9113, 0.7461], ["S", "2i", 0.1596, 0.7493, 0.2458], ["S", "2i", 0.5009, 0.5884, 0.7566]], "relaxed_in": "r²SCAN", "starting_structure": "a calculated one from the Alexandria database"}, "values": {"magnetic_order": "ferrimagnetic", "kind_of_order_is_decided_in_this_method": false, "net_moment_μB_per_formula_unit": 1.0, "magnetisation_T": 0.071, "site_moments_μB": {"Ru": -0.07, "V1": 1.3, "V2": [1.3, -1.49], "S1": -0.04, "S2": -0.03, "S3": -0.04}, "spin_polarisation_at_fermi_level_percent": 81, "whole_band_gap_of_the_insulating_spin_eV": 0.31, "list_of_orders": [{"order": "spins opposed in none of the V2–V2 pairs at 3.25 Å, none of the V1–V2 pairs at 3.31 Å, all of the V2–V2 pairs at 3.52 Å and all of the V1–V2 pairs at 5.32 Å", "energy_meV_per_magnetic_atom": -1.9}, {"order": "parallel spins", "energy_meV_per_magnetic_atom": 0}, {"order": "spins opposed in all of the V2–V2 pairs at 3.25 Å, none of the V1–V2 pairs at 3.31 Å, none of the V2–V2 pairs at 3.52 Å and all of the V1–V2 pairs at 5.32 Å", "energy_meV_per_magnetic_atom": 10.8}, {"order": "the ground state's order (spins opposed in all of the V2–V2 pairs at 3.25 Å, half of the V1–V2 pairs at 3.31 Å, all of the V2–V2 pairs at 3.52 Å and half of the V1–V2 pairs at 5.32 Å)", "energy_meV_per_magnetic_atom": 12.1}]}, "ground_state": {"method": "r²SCAN", "program": "dft", "energy_above_hull_meV_per_atom": 87}, "notes_on_the_results": {"notes": ["By their coarse meshes of k-points, the list's energies can be several meV off.", "The magnetic order is undecided, since most of the net moment is that of V spins, alone or in chains or layers, on which the other spins' couplings largely cancel, and no order was obtained that differs only in that these alternate. The values are for the one that ends lowest. Spins are opposed in half of the V1–V2 pairs at 3.31 Å and in all of the V2–V2 pairs at 3.33 Å.", "This is the lowest state found from 19 collinear starts. The list's distances and energies, per V, are from rougher runs with fewer k-points, on the structure relaxed from parallel spins. With the two compared states relaxed and with the full k-points, this state lies 34 meV per V below parallel spins. The order that is lowest in the list ends 12.2 meV per V above this one. The list leaves out further states, from +12.4 up.", "In its magnetic order, a distortion shifts atoms by up to 0.08 Å, which is averaged out in the structure that is given. Before that averaging, V1 has 6 S at 2.35 to 2.45 Å; half of V2 has 6 S at 2.33 to 2.46 Å and half has 6 S at 2.36 to 2.46 Å.", "It is a half-metal, with its gap in the minority spin. The polarisation's average reaches an edge of that gap, so the polarisation isn't a half-metal's 100% in the other spin, and the crystal may only be near one."]}}